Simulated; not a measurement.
{"material": "In₂Se₃-oct on MoO₃", "family": "stacked monolayers of unlike semiconductors", "design": {"first": "MoO3", "second": "In2Se3-oct"}, "what": "The band offsets of one monolayer on another. The barrier for an electron is the second sheet's conduction edge less the first's, and for a hole the first's valence edge less the second's. Where a sheet's two faces are of different elements, the one named last faces the other sheet. A polar sheet's free structure may be given either way up. No sheet's stability was tested. Structures are Cartesian, in Å.", "method": "The programs are VASP 6.6.1 (our patched build r9) and our DFT code, both without spin polarisation. Each free sheet is relaxed in r²SCAN+rVV10 in VASP, within its structure type, after a rough relaxation in PBEsol. Its band edges against the vacuum are from HSE06 in VASP, plus a shift by spin–orbit coupling. Its r²SCAN edges, which are given for comparison, are also VASP's, without the coupling. For MoO₃, the spin–orbit shift is from r²SCAN in VASP. For In₂Se₃-oct, the spin–orbit shift is from r²SCAN in VASP. The rise in the vacuum level across In₂Se₃-oct is from HSE06 in VASP, without the coupling. A slightly strained common cell gives the spacing, the binding and the dipole that joining makes, which is added to the offsets. The stack is relaxed in r²SCAN+rVV10 in VASP, with no dipole correction, and then in our DFT code, with a dipole correction, to forces of 0.03 eV/Å. Its binding and dipole are from single points in r²SCAN+rVV10 in our DFT code, with a dipole correction and without spin–orbit coupling. The common cell stands for a twisted or incommensurate stack, on which the spacing and binding depend. The sheets' mixing of states and screening of each other are left out, as are excitons, and an alloy is one ordered cell. The check against measurements used only VASP, with spin–orbit shifts from r²SCAN, so the steps in our DFT code are untested against measurement.", "check_against_measurements": {"summary": "No barrier for electrons was scored against a measurement in this family. Five between dichalcogenides of Mo, W or Pt were missed by 0.07 eV on average (Baranowski 2017, Li 2021, Catanzaro 2023, Zhao 2024, Zhang 2025). The one that was found for another sheet, from MoS₂ into BN, is converted from two measurements for holes that disagree (Xing 2020, Huberich 2026), and the calculation is 1.3 eV under their mean. The barrier for holes failed its check, mostly through doubtful measurements that it missed by up to 2.8 eV, as from WSe₂ into SnS₂ (Zribi 2019). It was 0.4 to 0.5 eV too small into BN from three dichalcogenides (Ulstrup 2019, Sushko 2020, Magorrian 2022), and 0.4 too large from MoSe₂ into PbI₂ (Xiao 2020). From WS₂ into GaS it is 0.97 eV, against 0.58 for stoichiometric GaS and 0.92 for a sulphur-poor film (Lu 2021). The least change below is a guess from those misses. No binding energy was checked.", "properties": {"barrier for electrons": {"bar": "unchecked", "least_change_taken_as_resolved": "0.6 eV"}}, "failed": {"barrier for holes": "an error in a change of 1.12 eV, against a bar of 0.35 and 1.07 for predicting no change, mostly through three doubtful measurements among nine"}}, "caution": "Some of these results are doubtful; see the notes after them.", "first": {"name": "MoO3", "formula": "MoO3", "structure_type": "a double layer of distorted octahedra, as in α-MoO₃", "edges_against_the_facing_vacuum_eV": {"r2SCAN": {"valence": -8.872, "conduction": -6.752}, "HSE06": {"valence": -9.577, "conduction": -6.537}, "HSE06_with_spin_orbit_shift": {"valence": -9.576, "conduction": -6.539}}, "edges_in_this_cell's_zone": ["1.18 Å⁻¹ from Γ", "Γ"], "gap_eV": 3.037, "least_direct_gap_eV": 4.009, "vacuum_rise_from_far_to_facing_side_eV": 0.0, "before_relaxing": {"symbols": ["Mo", "O", "Mo", "O", "O", "O", "O", "O"], "cell": [[3.697, 0.0, 0.0], [0.0, 3.962, 0.0], [0.0, 0.0, 20.131664]], "positions": [[2.77275, 0.33677, 8.661814], [0.92425, 0.007528, 9.180178], [0.92425, 3.62523, 11.46985], [2.77275, 2.064598, 8.844766], [2.77275, 3.954472, 10.951486], [2.77275, 0.137878, 7.0], [0.92425, 1.897402, 11.286898], [0.92425, 3.824122, 13.131664]]}, "relaxed": {"symbols": ["Mo", "O", "Mo", "O", "O", "O", "O", "O"], "cell": [[3.667456, 0.0, 0.0], [0.0, 3.869042, 0.0], [0.0, 0.0, 20.28206]], "positions": [[2.750592, 0.274775, 8.664203], [0.916864, -0.008938, 9.208297], [0.916864, 3.594267, 11.617857], [2.750592, 2.016158, 8.907347], [2.750592, 3.877981, 11.073763], [2.750592, 0.137894, 7.0], [0.916864, 1.852884, 11.374713], [0.916864, 3.731148, 13.28206]]}}, "second": {"name": "In2Se3-oct", "formula": "In2Se3", "structure_type": "the polar α form, whose octahedral In is nearer the other sheet for oct, and whose tetrahedral In for tet", "edges_against_the_facing_vacuum_eV": {"r2SCAN": {"valence": -6.705, "conduction": -5.499}, "HSE06": {"valence": -6.989, "conduction": -5.432}, "HSE06_with_spin_orbit_shift": {"valence": -6.934, "conduction": -5.43}}, "edges_in_this_cell's_zone": ["Γ", "Γ"], "gap_eV": 1.504, "least_direct_gap_eV": 1.504, "vacuum_rise_from_far_to_facing_side_eV": 1.433, "before_relaxing": {"symbols": ["Se", "In", "Se", "In", "Se"], "cell": [[4.0348, 0.0, 0.0], [-2.0174, 3.494239, 0.0], [0.0, 0.0, 20.217328]], "positions": [[0.0, 0.0, 7.0], [0.0, 2.329493, 8.199109], [0.0, 2.329493, 10.819109], [2.0174, 1.164746, 12.018218], [0.0, 0.0, 13.217328]]}, "relaxed": {"symbols": ["Se", "In", "Se", "In", "Se"], "cell": [[4.032916, 0.0, 0.0], [-2.016458, 3.492607, 0.0], [0.0, 0.0, 20.744168]], "positions": [[0.0, 0.0, 7.0], [-0.0, 2.328405, 8.237844], [-0.0, 2.328405, 10.748834], [2.016458, 1.164202, 12.42927], [0.0, 0.0, 13.744168]]}}, "alignment": "type II, with electrons in MoO₃ and holes in In₂Se₃-oct, 0.44 eV apart", "barriers_from_first_into_second_eV": {"electron": 1.061, "hole": -2.594}, "stack": {"principal_strains": [[0.0048, -0.0083], [0.0085, -0.0047]], "spacing_A": 2.919, "rigid_binding_meV_per_A2": 9.15, "rise_of_second_sheet_by_the_dipole_eV": -0.048, "before_relaxing": {"symbols": ["Mo", "O", "Mo", "O", "O", "O", "O", "O", "Mo", "O", "Mo", "O", "O", "O", "O", "O", "Mo", "O", "Mo", "O", "O", "O", "O", "O", "Mo", "O", "Mo", "O", "O", "O", "O", "O", "Mo", "O", "Mo", "O", "O", "O", "O", "O", "Mo", "O", "Mo", "O", "O", "O", "O", "O", "Mo", "O", "Mo", "O", "O", "O", "O", "O", "Mo", "O", "Mo", "O", "O", "O", "O", "O", "Mo", "O", "Mo", "O", "O", "O", "O", "O", "Mo", "O", "Mo", "O", "O", "O", "O", "O", "Mo", "O", "Mo", "O", "O", "O", "O", "O", "Mo", "O", "Mo", "O", "O", "O", "O", "O", "Se", "In", "Se", "In", "Se", "Se", "In", "Se", "In", "Se", "Se", "In", "Se", "In", "Se", "Se", "In", "Se", "In", "Se", "Se", "In", "Se", "In", "Se", "Se", "In", "Se", "In", "Se", "Se", "In", "Se", "In", "Se", "Se", "In", "Se", "In", "Se", "Se", "In", "Se", "In", "Se", "Se", "In", "Se", "In", "Se", "Se", "In", "Se", "In", "Se", "Se", "In", "Se", "In", "Se"], "cell": [[12.1358, 0.0, 0.0], [4.226923, 13.980474, 0.0], [0.0, 0.0, 30.014228]], "positions": [[7.389672, 10.111356, 8.664203], [7.647232, 11.944347, 9.208297], [11.086512, 10.859355, 11.617857], [9.051832, 9.586994, 8.907347], [10.828953, 9.026365, 11.073763], [7.259019, 10.152573, 7.0], [9.424352, 11.383718, 11.374713], [11.217166, 10.818138, 13.28206], [11.082695, 8.946317, 8.664203], [11.340255, 10.779307, 9.208297], [14.779535, 9.694316, 11.617857], [12.744855, 8.421954, 8.907347], [2.386177, 7.861325, 11.073763], [10.952042, 8.987534, 7.0], [13.117375, 10.218678, 11.374713], [14.910189, 9.653098, 13.28206], [2.639919, 7.781277, 8.664203], [15.033278, 9.614267, 9.208297], [6.336758, 8.529276, 11.617857], [4.302079, 7.256915, 8.907347], [6.0792, 6.696286, 11.073763], [2.509265, 7.822494, 7.0], [4.674598, 9.053639, 11.374713], [6.467412, 8.488059, 13.28206], [6.332942, 6.616237, 8.664203], [6.590501, 8.449228, 9.208297], [10.029781, 7.364237, 11.617857], [7.995102, 6.091875, 8.907347], [9.772222, 5.531246, 11.073763], [6.202288, 6.657455, 7.0], [8.367621, 7.888599, 11.374713], [10.160435, 7.323019, 13.28206], [10.025964, 5.451198, 8.664203], [10.283524, 7.284188, 9.208297], [13.722804, 6.199197, 11.617857], [11.688125, 4.926836, 8.907347], [1.329446, 4.366207, 11.073763], [9.895311, 5.492415, 7.0], [12.060644, 6.72356, 11.374713], [13.853458, 6.15798, 13.28206], [1.583188, 4.286158, 8.664203], [13.976547, 6.119149, 9.208297], [5.280027, 5.034158, 11.617857], [3.245348, 3.761796, 8.907347], [5.022469, 3.201167, 11.073763], [1.452534, 4.327376, 7.0], [3.617867, 5.55852, 11.374713], [5.410681, 4.99294, 13.28206], [5.276211, 3.121119, 8.664203], [5.53377, 4.954109, 9.208297], [8.97305, 3.869118, 11.617857], [6.938371, 2.596757, 8.907347], [8.715492, 2.036127, 11.073763], [5.145557, 3.162336, 7.0], [7.31089, 4.393481, 11.374713], [9.103704, 3.827901, 13.28206], [8.969234, 1.956079, 8.664203], [9.226793, 3.78907, 9.208297], [12.666073, 2.704079, 11.617857], [10.631394, 1.431717, 8.907347], [0.272715, 0.871088, 11.073763], [8.83858, 1.997297, 7.0], [11.003913, 3.228441, 11.374713], [12.796727, 2.662861, 13.28206], [0.526457, 0.79104, 8.664203], [12.919816, 2.62403, 9.208297], [4.223297, 1.539039, 11.617857], [2.188617, 0.266677, 8.907347], [8.192661, 13.686523, 11.073763], [0.395803, 0.832257, 7.0], [2.561137, 2.063402, 11.374713], [4.35395, 1.497822, 13.28206], [8.446403, 13.606475, 8.664203], [4.47704, 1.458991, 9.208297], [7.91632, 0.374, 11.617857], [10.108563, 13.082112, 8.907347], [11.885684, 12.521483, 11.073763], [8.315749, 13.647692, 7.0], [6.25416, 0.898362, 11.374713], [8.046973, 0.332782, 13.28206], [12.139426, 12.441435, 8.664203], [8.170063, 0.293951, 9.208297], [15.836266, 13.189434, 11.617857], [13.801586, 11.917073, 8.907347], [3.442907, 11.356444, 11.073763], [12.008772, 12.482652, 7.0], [14.174106, 13.713797, 11.374713], [15.966919, 13.148217, 13.28206], [3.696649, 11.276396, 8.664203], [16.090009, 13.109386, 9.208297], [7.393489, 12.024395, 11.617857], [5.358809, 10.752033, 8.907347], [7.13593, 10.191404, 11.073763], [3.565996, 11.317613, 7.0], [5.731329, 12.548757, 11.374713], [7.524143, 11.983178, 13.28206], [6.514142, 10.655356, 23.014228], [8.521638, 9.490316, 21.776384], [8.521638, 9.490316, 19.265394], [6.483866, 8.325277, 17.584958], [6.514142, 10.655356, 16.27006], [10.559409, 10.655356, 23.014228], [12.566904, 9.490316, 21.776384], [12.566904, 9.490316, 19.265394], [10.529132, 8.325277, 17.584958], [10.559409, 10.655356, 16.27006], [14.604675, 10.655356, 23.014228], [4.476371, 9.490316, 21.776384], [4.476371, 9.490316, 19.265394], [14.574399, 8.325277, 17.584958], [14.604675, 10.655356, 16.27006], [4.446095, 7.160237, 23.014228], [6.45359, 5.995197, 21.776384], [6.45359, 5.995197, 19.265394], [4.415818, 4.830158, 17.584958], [4.446095, 7.160237, 16.27006], [8.491361, 7.160237, 23.014228], [10.498857, 5.995197, 21.776384], [10.498857, 5.995197, 19.265394], [8.461085, 4.830158, 17.584958], [8.491361, 7.160237, 16.27006], [12.536628, 7.160237, 23.014228], [2.408324, 5.995197, 21.776384], [2.408324, 5.995197, 19.265394], [12.506352, 4.830158, 17.584958], [12.536628, 7.160237, 16.27006], [2.378047, 3.665119, 23.014228], [4.385543, 2.500079, 21.776384], [4.385543, 2.500079, 19.265394], [2.347771, 1.33504, 17.584958], [2.378047, 3.665119, 16.27006], [6.423314, 3.665119, 23.014228], [8.430809, 2.500079, 21.776384], [8.430809, 2.500079, 19.265394], [6.393038, 1.33504, 17.584958], [6.423314, 3.665119, 16.27006], [10.468581, 3.665119, 23.014228], [12.476076, 2.500079, 21.776384], [12.476076, 2.500079, 19.265394], [10.438304, 1.33504, 17.584958], [10.468581, 3.665119, 16.27006], [0.31, 0.17, 23.014228], [6.544419, 12.985435, 21.776384], [6.544419, 12.985435, 19.265394], [4.506647, 11.820395, 17.584958], [0.31, 0.17, 16.27006], [4.355267, 0.17, 23.014228], [10.589685, 12.985435, 21.776384], [10.589685, 12.985435, 19.265394], [8.551913, 11.820395, 17.584958], [4.355267, 0.17, 16.27006], [8.400533, 0.17, 23.014228], [14.634952, 12.985435, 21.776384], [14.634952, 12.985435, 19.265394], [12.59718, 11.820395, 17.584958], [8.400533, 0.17, 16.27006]]}, "relaxed": {"symbols": ["Mo", "O", "Mo", "O", "O", "O", "O", "O", "Mo", "O", "Mo", "O", "O", "O", "O", "O", "Mo", "O", "Mo", "O", "O", "O", "O", "O", "Mo", "O", "Mo", "O", "O", "O", "O", "O", "Mo", "O", "Mo", "O", "O", "O", "O", "O", "Mo", "O", "Mo", "O", "O", "O", "O", "O", "Mo", "O", "Mo", "O", "O", "O", "O", "O", "Mo", "O", "Mo", "O", "O", "O", "O", "O", "Mo", "O", "Mo", "O", "O", "O", "O", "O", "Mo", "O", "Mo", "O", "O", "O", "O", "O", "Mo", "O", "Mo", "O", "O", "O", "O", "O", "Mo", "O", "Mo", "O", "O", "O", "O", "O", "Se", "In", "Se", "In", "Se", "Se", "In", "Se", "In", "Se", "Se", "In", "Se", "In", "Se", "Se", "In", "Se", "In", "Se", "Se", "In", "Se", "In", "Se", "Se", "In", "Se", "In", "Se", "Se", "In", "Se", "In", "Se", "Se", "In", "Se", "In", "Se", "Se", "In", "Se", "In", "Se", "Se", "In", "Se", "In", "Se", "Se", "In", "Se", "In", "Se", "Se", "In", "Se", "In", "Se"], "cell": [[12.1358, 0.0, 0.0], [4.226923, 13.980474, 0.0], [0.0, 0.0, 30.041089]], "positions": [[7.400694, 10.178985, 8.733685], [7.646197, 12.006567, 9.297135], [11.102061, 10.935125, 11.644943], [9.054581, 9.651489, 8.979784], [10.838656, 9.092514, 11.129225], [7.273487, 10.229108, 7.073856], [9.435533, 11.448891, 11.464118], [11.327388, 10.943212, 13.295732], [11.086347, 9.005661, 8.717778], [11.340814, 10.8385, 9.257285], [14.77938, 9.727526, 11.635565], [12.743386, 8.478551, 8.941301], [2.394281, 7.903217, 11.083492], [10.926075, 9.037863, 7.060198], [13.132905, 10.271695, 11.390503], [14.911901, 9.637614, 13.294494], [2.642828, 7.824313, 8.70166], [15.03642, 9.663404, 9.237156], [6.339352, 8.587498, 11.6913], [4.303659, 7.314679, 8.938123], [6.091292, 6.757104, 11.119052], [2.494265, 7.853505, 7.042599], [4.687165, 9.104074, 11.419369], [6.443384, 8.524744, 13.354896], [6.344821, 6.687306, 8.713259], [6.593601, 8.515788, 9.279286], [10.041051, 7.431972, 11.693788], [8.000569, 6.163159, 8.959496], [9.776981, 5.594829, 11.148213], [6.219792, 6.745474, 7.053439], [8.377916, 7.94706, 11.475845], [10.208375, 7.406481, 13.352391], [10.034653, 5.524511, 8.718319], [10.283235, 7.34784, 9.29192], [13.729462, 6.240998, 11.670193], [11.686118, 4.989947, 8.967605], [1.325957, 4.413041, 11.139489], [9.909913, 5.585229, 7.058733], [12.073385, 6.778642, 11.457758], [13.910927, 6.203485, 13.327364], [1.579598, 4.33185, 8.720832], [13.971306, 6.165248, 9.263343], [5.280967, 5.098436, 11.66235], [3.238948, 3.818366, 8.957389], [5.02596, 3.267913, 11.098996], [1.432855, 4.362035, 7.061965], [3.625216, 5.612241, 11.40767], [5.40803, 5.059065, 13.324637], [5.277266, 3.186375, 8.70462], [5.535072, 5.019967, 9.245788], [8.960198, 3.932818, 11.666223], [6.936628, 2.663262, 8.925155], [8.718888, 2.104839, 11.080576], [5.119719, 3.227166, 7.046812], [7.306505, 4.451768, 11.402178], [9.04734, 3.870073, 13.329142], [8.97894, 2.033627, 8.688887], [9.224979, 3.861799, 9.254229], [12.650493, 2.745209, 11.695649], [10.63104, 1.500735, 8.936814], [0.266863, 0.918941, 11.144795], [8.851448, 2.095206, 7.029164], [10.997391, 3.282097, 11.456374], [12.778927, 2.689687, 13.357126], [0.530804, 0.847391, 8.721101], [12.90966, 2.67645, 9.287021], [4.222947, 1.613201, 11.671753], [2.184234, 0.327311, 8.981015], [8.194807, 13.75459, 11.138935], [0.414851, 0.895895, 7.06033], [2.558507, 2.121944, 11.459017], [4.403863, 1.612181, 13.329302], [8.446077, 13.668535, 8.724897], [4.471545, 1.521325, 9.263045], [7.906631, 0.446041, 11.616189], [10.104463, 13.143913, 8.942422], [11.893104, 12.592804, 11.060444], [8.28363, 13.701548, 7.067481], [6.249, 0.962935, 11.384341], [8.043373, 0.414501, 13.274915], [12.144399, 12.504248, 8.688048], [8.171623, 0.36145, 9.217109], [15.813586, 13.222397, 11.661879], [13.801102, 11.976875, 8.912212], [3.44932, 11.400014, 11.089602], [11.98193, 12.533752, 7.030177], [14.17046, 13.766909, 11.391954], [15.893781, 13.117239, 13.3233], [3.707406, 11.330363, 8.701705], [16.085253, 13.165572, 9.259585], [7.393664, 12.093027, 11.700556], [5.363387, 10.816297, 8.959455], [7.146292, 10.253973, 11.159404], [3.587547, 11.377411, 7.040863], [5.732448, 12.604146, 11.468004], [7.547707, 12.069826, 13.360917], [6.526801, 10.552621, 22.974584], [8.549471, 9.399784, 21.733688], [8.471618, 9.371736, 19.227453], [6.4283, 8.22052, 17.484711], [6.464413, 10.572874, 16.239265], [10.569298, 10.549255, 22.993845], [12.601764, 9.407293, 21.759263], [12.537839, 9.36821, 19.254253], [10.466099, 8.213121, 17.550767], [10.516277, 10.559379, 16.303723], [14.634281, 10.549094, 22.998495], [4.5046, 9.402927, 21.720413], [4.451651, 9.38067, 19.211763], [14.531639, 8.23845, 17.512484], [14.550546, 10.608253, 16.293277], [4.461373, 7.055632, 22.919997], [6.475234, 5.899716, 21.671035], [6.433046, 5.893216, 19.158395], [4.410791, 4.740139, 17.449811], [4.398973, 7.082524, 16.162895], [8.492751, 7.051091, 22.93279], [10.526051, 5.906807, 21.707259], [10.481578, 5.889789, 19.197542], [8.442438, 4.723438, 17.49479], [8.452709, 7.056919, 16.196821], [12.557236, 7.051405, 22.946599], [2.431948, 5.905609, 21.681446], [2.409756, 5.901254, 19.169366], [12.504381, 4.749324, 17.511972], [12.489162, 7.090905, 16.21755], [2.41205, 3.588917, 22.944323], [4.419631, 2.402545, 21.713385], [4.37909, 2.421948, 19.202213], [2.349083, 1.247536, 17.551828], [2.37683, 3.56271, 16.194675], [6.435493, 3.585831, 22.939839], [8.4708, 2.409512, 21.748297], [8.41412, 2.419885, 19.241381], [6.373217, 1.222551, 17.569187], [6.43159, 3.522726, 16.197284], [10.494747, 3.585242, 22.965534], [12.515753, 2.410169, 21.746302], [12.486487, 2.425135, 19.23846], [10.433213, 1.241897, 17.628746], [10.484686, 3.543877, 16.248147], [0.352508, 0.09398, 23.010781], [6.584212, 12.893403, 21.763655], [6.521244, 12.895117, 19.256277], [4.467564, 11.728965, 17.590777], [0.307377, 0.087609, 16.293397], [4.374675, 0.094329, 22.990266], [10.633087, 12.896029, 21.789582], [10.545655, 12.888753, 19.286287], [8.489758, 11.704034, 17.58646], [4.353619, 0.040461, 16.263496], [8.426129, 0.0926, 23.015082], [14.684299, 12.901345, 21.804789], [14.622397, 12.890062, 19.302055], [12.539656, 11.708741, 17.660099], [8.414873, 0.043577, 16.340112]]}}, "notes_on_the_results": {"warnings": ["Whatever its alignment is said to be, the junction has next to no gap, by HSE06's or r²SCAN's edges or at the k-points of the strained stack. Electrons can then cross between the sheets, which the stack's coarse k-mesh counts badly, so the dipole, the barriers and the type of alignment are unreliable."]}, "run_times": ["relaxation in r²SCAN+rVV10, in our DFT code (156 atoms): 409 s on 16 vCPUs (AMD EPYC).", "single point in r²SCAN+rVV10, in our DFT code, 3 runs (60 to 156 atoms): 64 to 127 s each on 16 vCPUs (AMD EPYC, Intel Xeon)."]}